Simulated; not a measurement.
{"subject": "A step of wet etching: the In–As bond of In(OH)₂(H₂O)–AsH₂, attacked in water by HBr, with 3 further water molecules", "context": "The cluster is a free molecule that stands for one site of InAs, with no lattice to hold it. A metal starts with at most four neighbours here, fewer than it has in many solids, and so may react far more easily than its film. Its levels include its uptake of water, which is taken to be fast, so they aren't like for like with a nonmetal's. It can take up only the case's own few waters, which it shares with any second metal, so it may still have too few. The etchant is met in hydrobromic acid. Clusters and etchants are crossed systematically, so this needn't be a workable etch, and one step's rate isn't a film's etch rate.", "cluster_smiles": "[OH][In:1]([OH])(<-[OH2])[AsH2:2]", "etchant_smiles": "[BrH:3]", "numbered_atoms": "1 is the centre, 2 leaves it, and 3 or an atom like it attacks. Protons on N, O, S and halogens are free to move, so the names are of the starting forms.", "total_charge": 0, "method": {"search": "A learned potential (OrbMol-v2), with a correction for the solvent that we fitted to DFT, searched at random for the complexes, intermediates and saddles, with protons passing directly or by way of the other molecules. It kept only paths on which the named etchant breaks the named bond, though a water may bind the centre too, and which leave the cluster's other bonds whole. So an attack by another of the molecules, on another bond or on a capping group may be faster. Most of that search ran on a quicker network that we taught to copy the potential, which then refined the lowest. A second search tried more of the waters on each metal, and other ways of sharing them and their protons, at the minima and saddles of the likelier paths, and a third did so again at those that then seemed to decide the barrier. DFT converged those that seemed clearly lower, and ωB97M-V chose among them. B3LYP-D4 binds each of a metal's ligands about 10 kJ/mol more weakly than ωB97M-V. That, and its liking for H₃O⁺, were then allowed for in choosing those forms, the paths and the side wells. All structures are closed shells, so no path by way of radicals, or of the solid's own electrons and holes, was searched.", "structures_and_vibrations": "B3LYP-D4 in PySCF, in a C-PCM continuum of water with SMD's radii (but at least 2 Å for metals), then converged the lowest candidates, followed each saddle downhill to both its ends by relaxations in short steps, and gave the vibrations, by differences of its forces. Its basis is def2-SVP on H to F, and def2-TZVP on heavier atoms without the main groups' f functions, with diffuse functions on N, chalcogens and halogens. Every structure, vibration and energy here is from DFT or beyond. ", "energies": "Final energies are single points by PySCF, in the def2-TZVPD basis with density fitting, in SMD's continuum of water at 25 °C, with SMD18's radii for Br and I and at least 2 Å for each metal. Elements past Kr have def2's scalar-relativistic core potentials, and there is no other relativity, no spin–orbit coupling and no counterpoise correction. The second continuum is C-PCM, with 1.2 times the van der Waals radii (1.32 Å for H, and at least 2.4 Å for metals) and no surface tensions. The values in a vacuum are on the same structures. There most ions with two or more negative charges don't bind their last electrons, which only the basis holds in. CCSD(T) is a composite estimate of its basis limit in a vacuum, with ωB97M-V's solvation energy added: Hartree–Fock in quadruple zeta, MP2's correlation extrapolated from triple and quadruple zeta (both by PySCF), and Psi4's DLPNO-CCSD(T) less its local MP2 in triple zeta, with its normal cut-offs, but for a tight one on pairs and looser ones on triples. The bases are jun-cc-pV(n+d)Z for H, B to F and Al to Cl, cc-pwCVnZ for the d block, and aug-cc-pwCVnZ less its highest diffuse shell for the heavier p block, with core potentials from Cu on. The d block's outer cores and the heavier p block's d shells are correlated, and other cores are frozen. On 14 small reactions of ours, the local approximation was 0.014 eV (0.6% of their mean size) from canonical CCSD(T) on average, and at most 0.04 eV (3%), and bound every complex a little too weakly.", "charges_and_bond_orders": "Charges, Wiberg's bond orders (both in intrinsic atomic orbitals) and frontier levels are ωB97M-V's in SMD. Atoms are numbered by their lines in that point's own structure, and angles are in degrees.", "free_energies": "A free energy adds to each method's energy the zero-point and thermal terms of a rigid rotor and harmonic oscillator, with Grimme's free-rotor entropy for soft modes, at 1 mol/L. Each state is the lowest arrangement that was found for it, with no symmetry number or entropy of conformers, so values are for one bond. Changes of conformer and of hydrogen bonds, the moves of protons away from an intermediate's centre or within the reactants' and products' complexes, and a metal's uptake of water are all taken to be fast.", "barriers_and_rates": "The barrier is the largest rise in free energy along the path, from the separate reactants, their complex, or any intermediate that is reached before that rise's top. B3LYP-D4, with estimated thermal terms, judges which minima off the path are so reached. But where such a minimum seemed deep enough to raise the barrier, and its way in lay within about 30 kJ/mol of that top, ωB97M-V at 25 °C settles it for all methods. Every method's barrier is along the path that is lowest by ωB97M-V, which needn't be its own lowest. Rates are Eyring's, with no tunnelling or recrossing. The continuum is that of pure water at 25 °C at every temperature, which is a rough stand-in for a hot or concentrated bath, and its own entropy is counted in the energy. Bringing molecules together costs a gas's entropy here, so a barrier from the separate reactants probably grows too fast with temperature, by roughly 15 kJ/mol in 100 K, and these rates give no reliable activation energy."}, "known_errors": "These calculations missed their check against measurements, in every method. On 31 measured rates of molecules in water, ωB97M-V's barriers are 13 kJ/mol (17%) off on average, which is over a hundredfold in rate. It orders 49 of 53 clearly different pairs of molecules' rates rightly, but its differences are about as far off as the measured ones are large. Against 19 etch rates of Si, Ge and their compounds, each taken as one site's barrier, it's 27 kJ/mol (30%) off, and orders only 16 of 21 clear pairs rightly, so it doesn't predict selectivities. Its 22 activation energies are 30 kJ/mol (51%) too low on average. No molecule tested an oxidation, fluoride's attack on Si, or any bond of Si or Ge but Si–O, and nothing tested HfO₂, ZrO₂, a low-k film or any III–V compound but AlN. For metals, ωB97M-V's barriers are 15 kJ/mol (29%) too low on average for eight exchanges on dissolved Al and Ga. Against nine etch rates of metals' oxides they are 44 (54%) too low, and order only 8 of 14 clear pairs rightly. In our own tests, three new searches in place of the one, with an earlier and less thorough way of following them up, moved 102 barriers by 4 kJ/mol (6%) on average, 13 of them by over 10, and by at most 26. Converging and vibrating the structures again in a triple-zeta basis on every atom moved 21 smaller cases' barriers by 1.2 kJ/mol (1.4%) on average, and by at most 4. The forces leave out the grid's response. Adding it, on a finer grid, moved 34 structures' free energies by 0.3 kJ/mol on average (0.4% of a typical barrier), and by at most 3.", "separate_reactants": {"about": "The zero of every level is the cluster alone at 1 mol/L, and the etchant together with its waters at 1 mol/L, each in the continuum. That leaves out the coming together of Br⁻ and H₃O⁺ from a dilute bath, whose free energy is +25 kJ/mol by ωB97M-V at 1 mol/L, from three waters round each. Its metal has taken up no more water there, so the other levels include any that it then binds.", "cluster": {"centre": "In2", "centre's_charge": 1.33, "centre's_neighbours": [{"atoms": "In2–As5", "group": "AsH₂, which leaves", "length_ang": 2.59, "bond_order": 0.94, "charge": -0.16}, {"atoms": "In2–O1", "group": "OH", "length_ang": 2.078, "bond_order": 0.55, "charge": -1.02, "hydrogen_bonds_accepted": 0, "angle_from_the_leaving_atom": 128}, {"atoms": "In2–O3", "group": "OH₂", "length_ang": 2.346, "bond_order": 0.23, "charge": -0.73, "hydrogen_bonds_accepted": 0, "angle_from_the_leaving_atom": 106}, {"atoms": "In2–O4", "group": "OH", "length_ang": 2.08, "bond_order": 0.55, "charge": -1.02, "hydrogen_bonds_accepted": 0, "angle_from_the_leaving_atom": 128}], "highest_filled_eV": -8.872, "lowest_empty_eV": 0.272}, "etchant_with_its_waters": {"molecules": "Br⁻ + H₃O⁺ + 2 H₂O", "highest_filled_eV": -9.061}}, "mechanism": "binding first: the metal takes a new group, beside its waters or in place of one, and the bond breaks afterwards", "lowest_path_found": [{"point": "the reactants' complex", "molecules": "AsInH₉O₄⁺ + Br⁻ + 2 H₂O", "free_energy_at_25_C_kJ_per_mol": {"ωB97M-V": -57.1, "PBE0-D3(BJ)": -52.4, "r²SCAN-D4": -55.8, "LC-ωPBE-D3(BJ)": -50.0, "CCSD(T)": -52.0, "ωB97M-V in C-PCM": -68.2}, "energy_without_thermal_terms_by_ωB97M-V_kJ_per_mol": -129.9, "centre": "In2", "centre's_charge": 1.3, "centre's_neighbours": [{"atoms": "In2–As5", "group": "AsH₂, which leaves", "length_ang": 2.582, "bond_order": 0.98, "charge": -0.12}, {"atoms": "In2–O1", "group": "OH₂", "length_ang": 2.276, "bond_order": 0.29, "charge": -0.74, "hydrogen_bonds_accepted": 0, "angle_from_the_leaving_atom": 118}, {"atoms": "In2–O3", "group": "OH", "length_ang": 2.08, "bond_order": 0.53, "charge": -0.94, "hydrogen_bonds_accepted": 1, "angle_from_the_leaving_atom": 140}, {"atoms": "In2–O4", "group": "OH₂", "length_ang": 2.397, "bond_order": 0.22, "charge": -0.73, "hydrogen_bonds_accepted": 0, "angle_from_the_leaving_atom": 101}, {"atoms": "In2–O7", "group": "OH₂", "length_ang": 2.377, "bond_order": 0.24, "charge": -0.74, "hydrogen_bonds_accepted": 0, "angle_from_the_leaving_atom": 99}]}, {"point": "saddle 1", "what": "Between the two ends of its descents, In2–Br6 forms.", "unstable_mode_per_cm": "39i", "that_mode_mostly_changes": ["In2–Br6"], "free_energy_at_25_C_kJ_per_mol": {"ωB97M-V": -42.6, "PBE0-D3(BJ)": -34.1, "r²SCAN-D4": -39.0, "LC-ωPBE-D3(BJ)": -34.5, "CCSD(T)": -37.2, "ωB97M-V in C-PCM": -66.3}, "energy_without_thermal_terms_by_ωB97M-V_kJ_per_mol": -110.2, "centre": "In2", "centre's_charge": 1.2, "centre's_neighbours": [{"atoms": "In2–As5", "group": "AsH₂, which leaves", "length_ang": 2.585, "bond_order": 0.96, "charge": -0.13}, {"atoms": "In2–O1", "group": "OH", "length_ang": 2.072, "bond_order": 0.53, "charge": -0.93, "hydrogen_bonds_accepted": 1, "angle_from_the_leaving_atom": 155}, {"atoms": "In2–O3", "group": "OH₂", "length_ang": 2.45, "bond_order": 0.2, "charge": -0.75, "hydrogen_bonds_accepted": 0, "angle_from_the_leaving_atom": 91}, {"atoms": "In2–O4", "group": "OH₂", "length_ang": 2.305, "bond_order": 0.26, "charge": -0.74, "hydrogen_bonds_accepted": 0, "angle_from_the_leaving_atom": 110}, {"atoms": "In2–Br6", "group": "Br", "length_ang": 3.244, "bond_order": 0.27, "charge": -0.75, "hydrogen_bonds_accepted": 1, "angle_from_the_leaving_atom": 89}, {"atoms": "In2–O7", "group": "OH₂", "length_ang": 2.424, "bond_order": 0.2, "charge": -0.74, "hydrogen_bonds_accepted": 0, "angle_from_the_leaving_atom": 103}]}, {"point": "intermediate 1", "what": "an intermediate with the bond whole, and a new group other than water on the metal", "molecules": "AsInH₅O₂Br + 4 H₂O", "free_energy_at_25_C_kJ_per_mol": {"ωB97M-V": -74.5, "PBE0-D3(BJ)": -81.4, "r²SCAN-D4": -75.8, "LC-ωPBE-D3(BJ)": -75.6, "CCSD(T)": -77.4, "ωB97M-V in C-PCM": -91.2}, "energy_without_thermal_terms_by_ωB97M-V_kJ_per_mol": -136.9, "centre": "In2", "centre's_charge": 1.12, "centre's_neighbours": [{"atoms": "In2–As5", "group": "AsH₂, which leaves", "length_ang": 2.591, "bond_order": 0.96, "charge": -0.13}, {"atoms": "In2–O1", "group": "OH", "length_ang": 2.114, "bond_order": 0.46, "charge": -0.89, "hydrogen_bonds_accepted": 2, "angle_from_the_leaving_atom": 124}, {"atoms": "In2–O3", "group": "OH₂", "length_ang": 2.216, "bond_order": 0.33, "charge": -0.77, "hydrogen_bonds_accepted": 0, "angle_from_the_leaving_atom": 109}, {"atoms": "In2–Br6", "group": "Br", "length_ang": 2.602, "bond_order": 0.73, "charge": -0.5, "hydrogen_bonds_accepted": 0, "angle_from_the_leaving_atom": 122}], "imaginary_modes_counted_as_real_per_cm": ["36i"]}, {"point": "saddle 2", "what": "Between the two ends of its descents, H19 moves from O3 to O8, H20 moves from O8 to O9 and H22 moves from O9 to As5.", "unstable_mode_per_cm": "937i", "that_mode_mostly_changes": ["O9–H22", "As5–H22"], "free_energy_at_25_C_kJ_per_mol": {"ωB97M-V": 28.3, "PBE0-D3(BJ)": 12.3, "r²SCAN-D4": 14.4, "LC-ωPBE-D3(BJ)": 11.2, "CCSD(T)": 31.2, "ωB97M-V in C-PCM": 26.6}, "energy_without_thermal_terms_by_ωB97M-V_kJ_per_mol": -29.0, "centre": "In2", "centre's_charge": 1.22, "centre's_neighbours": [{"atoms": "In2–As5", "group": "AsH₃, which leaves", "length_ang": 2.599, "bond_order": 0.75, "charge": 0.1}, {"atoms": "In2–O1", "group": "OH", "length_ang": 2.096, "bond_order": 0.5, "charge": -0.94, "hydrogen_bonds_accepted": 1, "angle_from_the_leaving_atom": 114}, {"atoms": "In2–O3", "group": "OH", "length_ang": 2.091, "bond_order": 0.51, "charge": -0.96, "hydrogen_bonds_accepted": 1, "angle_from_the_leaving_atom": 105}, {"atoms": "In2–Br6", "group": "Br", "length_ang": 2.59, "bond_order": 0.76, "charge": -0.49, "hydrogen_bonds_accepted": 0, "angle_from_the_leaving_atom": 118}], "other_changing_bonds": [{"atoms": "As5–H22", "length_ang": 1.671, "bond_order": 0.66}, {"atoms": "O9–H22", "length_ang": 1.386, "bond_order": 0.28}]}, {"point": "intermediate 2", "what": "an intermediate with the bond whole, and a new group other than water on the metal", "molecules": "AsInH₉O₄Br + 2 H₂O", "free_energy_at_25_C_kJ_per_mol": {"ωB97M-V": -25.1, "PBE0-D3(BJ)": -13.4, "r²SCAN-D4": -26.0, "LC-ωPBE-D3(BJ)": -33.2, "CCSD(T)": -20.3, "ωB97M-V in C-PCM": -35.5}, "energy_without_thermal_terms_by_ωB97M-V_kJ_per_mol": -82.6, "centre": "In2", "centre's_charge": 1.29, "centre's_neighbours": [{"atoms": "In2–As5", "group": "AsH₃, which leaves", "length_ang": 2.814, "bond_order": 0.46, "charge": 0.28}, {"atoms": "In2–O1", "group": "OH", "length_ang": 2.119, "bond_order": 0.47, "charge": -0.95, "hydrogen_bonds_accepted": 1, "angle_from_the_leaving_atom": 93}, {"atoms": "In2–O3", "group": "OH₂", "length_ang": 2.34, "bond_order": 0.23, "charge": -0.75, "hydrogen_bonds_accepted": 0, "angle_from_the_leaving_atom": 88}, {"atoms": "In2–Br6", "group": "Br", "length_ang": 2.674, "bond_order": 0.64, "charge": -0.56, "hydrogen_bonds_accepted": 0, "angle_from_the_leaving_atom": 97}, {"atoms": "In2–O7", "group": "OH", "length_ang": 2.116, "bond_order": 0.47, "charge": -0.94, "hydrogen_bonds_accepted": 1, "angle_from_the_leaving_atom": 92}, {"atoms": "In2–O8", "group": "OH₂", "length_ang": 2.322, "bond_order": 0.25, "charge": -0.74, "hydrogen_bonds_accepted": 0, "angle_from_the_leaving_atom": 168}]}, {"point": "saddle 3", "what": "Between the two ends of its descents, In2–As5 breaks.", "unstable_mode_per_cm": "52i", "that_mode_mostly_changes": ["In2–As5"], "free_energy_at_25_C_kJ_per_mol": {"ωB97M-V": -26.4, "PBE0-D3(BJ)": -10.1, "r²SCAN-D4": -22.2, "LC-ωPBE-D3(BJ)": -28.7, "CCSD(T)": -24.3, "ωB97M-V in C-PCM": -36.5}, "energy_without_thermal_terms_by_ωB97M-V_kJ_per_mol": -77.2, "note": "By ωB97M-V, with the thermal terms, it lies under a neighbouring minimum, and so is no barrier from that side.", "centre": "In2", "centre's_charge": 1.36, "centre's_neighbours": [{"atoms": "In2–As5", "group": "AsH₃, which leaves", "length_ang": 3.529, "bond_order": 0.14, "charge": 0.15}, {"atoms": "In2–O1", "group": "OH", "length_ang": 2.079, "bond_order": 0.52, "charge": -0.94, "hydrogen_bonds_accepted": 1, "angle_from_the_leaving_atom": 73}, {"atoms": "In2–O3", "group": "OH", "length_ang": 2.08, "bond_order": 0.52, "charge": -0.94, "hydrogen_bonds_accepted": 1, "angle_from_the_leaving_atom": 74}, {"atoms": "In2–O4", "group": "OH₂", "length_ang": 2.362, "bond_order": 0.23, "charge": -0.72, "hydrogen_bonds_accepted": 0, "angle_from_the_leaving_atom": 76}, {"atoms": "In2–Br6", "group": "Br", "length_ang": 2.576, "bond_order": 0.75, "charge": -0.49, "hydrogen_bonds_accepted": 0, "angle_from_the_leaving_atom": 172}, {"atoms": "In2–O9", "group": "OH₂", "length_ang": 2.275, "bond_order": 0.29, "charge": -0.76, "hydrogen_bonds_accepted": 0, "angle_from_the_leaving_atom": 90}]}, {"point": "the products' complex", "molecules": "InH₈O₅Br + AsH₃ + H₂O", "free_energy_at_25_C_kJ_per_mol": {"ωB97M-V": -28.8, "PBE0-D3(BJ)": -6.5, "r²SCAN-D4": -22.9, "LC-ωPBE-D3(BJ)": -28.7, "CCSD(T)": -27.6, "ωB97M-V in C-PCM": -39.3}, "energy_without_thermal_terms_by_ωB97M-V_kJ_per_mol": -76.9, "centre": "In2", "centre's_charge": 1.4, "centre's_neighbours": [{"atoms": "In2–As5", "group": "AsH₃, which leaves", "length_ang": 4.528, "bond_order": 0, "charge": 0.13}, {"atoms": "In2–O1", "group": "OH", "length_ang": 2.077, "bond_order": 0.55, "charge": -1.01, "hydrogen_bonds_accepted": 0}, {"atoms": "In2–O3", "group": "OH₂", "length_ang": 2.336, "bond_order": 0.23, "charge": -0.72, "hydrogen_bonds_accepted": 0}, {"atoms": "In2–O4", "group": "OH₂", "length_ang": 2.364, "bond_order": 0.21, "charge": -0.72, "hydrogen_bonds_accepted": 0}, {"atoms": "In2–Br6", "group": "Br", "length_ang": 2.651, "bond_order": 0.66, "charge": -0.55, "hydrogen_bonds_accepted": 0}, {"atoms": "In2–O7", "group": "OH₂", "length_ang": 2.32, "bond_order": 0.25, "charge": -0.74, "hydrogen_bonds_accepted": 0}, {"atoms": "In2–O9", "group": "OH", "length_ang": 2.096, "bond_order": 0.49, "charge": -0.94, "hydrogen_bonds_accepted": 1}]}], "barrier": {"at_25_C_kJ_per_mol": {"ωB97M-V": 102.7, "PBE0-D3(BJ)": 93.8, "r²SCAN-D4": 90.3, "LC-ωPBE-D3(BJ)": 86.9, "CCSD(T)": 108.5, "ωB97M-V in C-PCM": 117.8}, "range_over_the_methods_kJ_per_mol": 30.9, "that_range_as_percent_of_ωB97M-V's_barrier": 30, "by_ωB97M-V_it_runs": "from intermediate 1 to saddle 2", "its_parts_by_ωB97M-V_kJ_per_mol": {"energy_in_a_vacuum": 140.3, "the_continuum": -32.4, "zero_point_energy": -11.1, "thermal_enthalpy": -4.0, "minus_T_times_entropy": 9.9}, "the_same_rise_by_the_structures'_B3LYP-D4_kJ_per_mol": 99.7}, "rates": [{"celsius": 25, "barrier_by_ωB97M-V_kJ_per_mol": 102.7, "log10_of_the_rate_per_second_with_1_mol_per_L_of_etchant_with_its_parts_together": {"ωB97M-V": -5.2, "PBE0-D3(BJ)": -3.6, "r²SCAN-D4": -3.0, "LC-ωPBE-D3(BJ)": -2.4, "CCSD(T)": -6.2, "ωB97M-V in C-PCM": -7.8}}, {"celsius": 80, "barrier_by_ωB97M-V_kJ_per_mol": 104.0, "log10_of_the_rate_per_second_with_1_mol_per_L_of_etchant_with_its_parts_together": {"ωB97M-V": -2.5, "PBE0-D3(BJ)": -1.2, "r²SCAN-D4": -0.7, "LC-ωPBE-D3(BJ)": -0.2, "CCSD(T)": -3.4, "ωB97M-V in C-PCM": -4.7}}], "net_reaction": {"about": "That bond's reaction with the neutral reagent, between separate molecules in the continuum with no explicit water, each at 1 mol/L but for water, which is pure. Against eight measured equilibria, ωB97M-V's net reactions are 28 kJ/mol (109%) too favourable for the four in which HF replaces a borate's OH, and 6 (47%) off on average for the rest.", "smiles": "Br + [OH][In]([OH])(<-[OH2])[AsH2] >> [AsH3] + [OH][In]([OH])(<-[OH2])[Br]", "free_energy_at_25_C_kJ_per_mol": {"ωB97M-V": -63.1, "PBE0-D3(BJ)": -58.4, "r²SCAN-D4": -61.9, "LC-ωPBE-D3(BJ)": -65.8, "CCSD(T)": -62.9, "ωB97M-V in C-PCM": -62.1}, "energy_without_thermal_terms_by_ωB97M-V_kJ_per_mol": -60.9}, "starts_in_the_search": 10010, "series": ["In(OH)₂(H₂O) bound to an element of group V, in which what changes is the group that leaves", "M(OH)₂(H₂O)–AsH₂, in which what changes is the element M", "In(OH)₂(H₂O)–AsH₂ with each etchant"], "structures_ang": {"the separate cluster": ["O -0.539 2.284 -0.703", "In -0.107 0.570 0.389", "O -0.529 -0.839 -1.438", "O -1.982 0.349 1.265", "As 2.180 -0.184 1.342", "H 0.273 2.638 -1.095", "H -0.407 -1.780 -1.226", "H -1.444 -0.767 -1.762", "H -1.946 -0.334 1.951", "H 2.767 -0.292 -0.064", "H 1.734 -1.646 1.341"], "the reactants' complex": ["O -1.317 -0.327 0.403", "In 0.125 1.341 -0.162", "O 1.835 0.287 -0.705", "O -0.671 0.831 -2.364", "As -0.693 3.778 0.083", "Br -1.477 -2.375 -2.194", "O 0.838 0.950 2.072", "O 0.331 -1.708 2.050", "O 1.407 -2.325 -0.334", "H -0.908 -0.902 1.100", "H 2.016 0.427 -1.647", "H -0.913 -0.124 -2.452", "H -1.486 1.321 -2.565", "H -1.707 3.351 1.142", "H -1.698 3.597 -1.052", "H -1.480 -0.937 -0.358", "H 0.803 -0.024 2.242", "H 1.766 1.208 2.191", "H 0.222 -2.421 2.696", "H 0.780 -2.095 1.248", "H 1.605 -1.358 -0.504", "H 0.619 -2.496 -0.890"], "saddle 1": ["O 0.921 -0.589 1.242", "In -0.886 0.258 0.682", "O 0.486 2.082 -0.209", "O -0.660 -0.378 -1.521", "As -2.902 1.854 0.940", "Br -1.398 -0.825 3.697", "O -1.909 -1.939 0.698", "O 1.793 0.557 -2.060", "O 3.063 -0.938 -0.242", "H 0.801 -0.966 2.129", "H 1.083 1.703 -0.899", "H -2.021 -2.013 1.671", "H -0.720 -1.342 -1.621", "H -3.892 0.693 0.933", "H -3.004 2.042 -0.573", "H 1.074 2.431 0.480", "H -2.811 -1.910 0.337", "H 0.237 -0.119 -1.869", "H 2.245 0.722 -2.900", "H 2.401 0.004 -1.495", "H 2.289 -0.830 0.390", "H 3.810 -0.496 0.189"], "intermediate 1": ["O -0.042 -1.520 -0.247", "In 0.399 -0.633 1.621", "O -0.235 1.401 1.010", "O -2.647 1.446 -0.104", "As 2.778 -0.494 2.637", "Br -1.696 -1.206 3.052", "O 1.414 -0.250 -2.093", "O -2.515 -1.061 -1.100", "O 1.481 2.169 -0.876", "H 2.372 2.301 -0.518", "H 0.401 1.755 0.321", "H -3.353 1.473 0.560", "H -2.686 0.531 -0.493", "H 3.403 -0.916 1.308", "H 2.702 -1.936 3.135", "H 0.174 -2.465 -0.225", "H 0.860 -0.764 -1.437", "H 0.891 -0.227 -2.908", "H -2.490 -1.077 -2.068", "H -1.581 -1.277 -0.807", "H 1.521 1.308 -1.372", "H -1.151 1.443 0.604"], "saddle 2": ["O 1.843 1.045 -1.238", "In 0.589 2.147 0.029", "O 1.240 1.569 1.930", "O 1.429 -1.508 -0.758", "As -1.911 1.446 -0.077", "Br 1.154 4.642 -0.377", "O -1.054 -2.512 -1.277", "O 0.608 -1.073 1.888", "O -1.926 -1.382 1.026", "H 1.687 1.287 -2.164", "H 0.988 -1.326 1.016", "H 2.217 -2.007 -1.018", "H 1.613 -0.545 -1.000", "H -2.379 1.583 -1.498", "H -2.739 2.499 0.607", "H 2.195 1.709 2.022", "H -1.430 -2.083 -2.061", "H -0.135 -2.149 -1.196", "H 0.847 -0.109 1.973", "H -1.027 -1.273 1.456", "H -1.715 -1.865 0.180", "H -2.093 -0.097 0.537"], "intermediate 2": ["O 0.569 -0.695 1.927", "In -0.577 -0.154 0.229", "O 1.556 0.251 -0.646", "O 1.259 -3.183 1.447", "As -0.668 2.555 0.986", "Br -2.938 -0.864 1.262", "O -1.270 0.288 -1.721", "O -0.113 -2.252 -0.651", "O 0.707 1.660 -2.763", "H 0.021 -0.601 2.720", "H 1.445 0.821 -1.455", "H 0.359 -2.785 0.049", "H 1.022 -2.256 1.768", "H 0.562 3.389 0.733", "H -0.908 2.907 2.433", "H 2.099 0.762 -0.026", "H 0.783 -3.790 2.032", "H -2.104 0.778 -1.656", "H -0.903 -2.759 -0.895", "H 0.934 1.302 -3.634", "H -1.701 3.445 0.343", "H -0.133 1.178 -2.480"], "saddle 3": ["O -0.796 -0.383 2.012", "In -0.015 1.141 0.835", "O 1.157 1.655 -0.805", "O 1.968 0.879 2.094", "As 1.363 -1.887 -0.342", "Br -0.740 3.358 1.928", "O -2.587 -1.513 0.416", "O -0.313 0.836 -2.853", "O -1.777 0.869 -0.578", "H -0.076 -0.957 2.316", "H -1.417 0.809 -1.503", "H 2.379 0.045 1.805", "H 2.632 1.565 1.908", "H 0.203 -2.105 -1.303", "H 2.418 -2.253 -1.380", "H 2.022 1.225 -0.718", "H -1.941 -1.211 1.119", "H -3.456 -1.513 0.845", "H 0.357 1.171 -2.187", "H -0.461 1.571 -3.466", "H 1.285 -3.298 0.228", "H -2.201 -0.005 -0.370"], "the products' complex": ["O -1.276 1.207 2.540", "In -0.602 0.328 0.783", "O 1.389 1.537 0.970", "O 0.422 -1.122 2.344", "As 2.351 1.834 -2.301", "Br -1.754 1.944 -0.974", "O -2.360 -1.184 0.805", "O -1.301 -2.896 -0.952", "O 0.403 -0.934 -0.555", "H -1.848 1.957 2.321", "H 1.790 1.698 0.086", "H 0.579 -2.011 1.987", "H -0.104 -1.257 3.149", "H 3.698 1.751 -3.006", "H 1.834 2.966 -3.176", "H 1.259 2.417 1.361", "H -2.488 -1.588 1.679", "H -2.121 -1.930 0.185", "H -0.588 -2.185 -0.944", "H -1.709 -2.848 -1.830", "H 1.715 0.743 -3.152", "H 0.714 -0.427 -1.320"]}, "run_times": ["search by a learned potential (OrbMol-v2) plus a model of solvation, 7 runs (11 to 22 atoms): 110 to 1,178 s each on 16 vCPUs (AMD EPYC, Intel Xeon).", "convergence of saddles, with the descents to their ends, by B3LYP-D4 in C-PCM water, in PySCF, 5 runs (22 atoms): 398 to 1,150 s each on 8 vCPUs (AMD EPYC).", "relaxation of the lowest candidates by B3LYP-D4 in C-PCM water, in PySCF, 6 runs (22 atoms): 260 to 728 s each on 8 vCPUs (AMD EPYC, Intel Xeon).", "vibrations by B3LYP-D4 in C-PCM water, in PySCF, 9 runs (22 atoms): 553 to 893 s each on 16 vCPUs (AMD EPYC, Intel Xeon).", "def2-TZVPD single points in PySCF, in four functionals in SMD water, and in ωB97M-V also in C-PCM and a vacuum, 16 runs (2 to 22 atoms): 16 to 1,113 s each on 4 vCPUs (AMD EPYC, Intel Xeon).", "relaxation of the lowest candidates by B3LYP-D4 in C-PCM water, in PySCF, 5 runs (2 to 11 atoms): 16 to 217 s each on 4 vCPUs (AMD EPYC).", "vibrations by B3LYP-D4 in C-PCM water, in PySCF, 5 runs (2 to 11 atoms): 7 to 268 s each on 4 vCPUs (AMD EPYC, Intel Xeon).", "search by a learned potential (OrbMol-v2) plus a model of solvation, 3 runs (2 to 9 atoms): 15 to 212 s each on 4 vCPUs (AMD EPYC)."]}